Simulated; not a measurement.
{"series": "Loss of a proton from Hf(IV) with n × catecholate, at a net charge of 0", "what_changes": "the number of ligands, n", "about": "These values are gathered from the members' own records, and the series may have further members that aren't given here. A pair of members is compared in the methods that have both. The methods disagree on it if two put it in opposite orders, each by more than any stated margin, and it's otherwise too close to tell if one is within that margin. Signs are counted likewise. A percentage is null where the mean size is within the margin. Agreement between methods doesn't show that they're right.", "quantities": [{"quantity": "pKa, with 12 outer waters", "methods_and_checks": ["Single points in def2-TZVPD and SMD water, with any CCSD(T) in a local approximation (DLPNO) and near its basis limit, on B3LYP-D4's structures and vibrations of the lowest forms that a learned potential proposed, at 25 °C. Any CCSD(T) has ωB97M-V's outer waters. All methods share their arrangements, which scatter by about 6 kJ/mol a solute, so small differences between members may be chance. Against 183 pKa values of complexes and oxoacids that were measured, or follow from measured constants, ωB97M-V's values with 12 outer waters were 1.6 powers of ten off on average (26% of their mean size), with a mean error of −0.3. The other methods' average misses were: PBE0-D3(BJ) 2.2, r²SCAN-D4 2.6, CCSD(T) 2.1 (on 81). Between like-charged cases that differ only in the ion or the ligand, the 1548 changes were off by 55% of their measured mean size, and 90% of the 1221 of a power of ten or more had the right sign. Within one oxidation state, the 563 changes were off by 80% of their measured mean size, and 85% of the 362 of a power of ten or more had the right sign. The check of ωB97M-V, whose marks were 2 powers of ten, 50% and 85%, was missed. "], "members": [{"member": "n = 1", "note": "[Hf(C₆H₄O₂)(OH)₂(H₂O)₂] ⇌ [Hf(C₆H₄O₂)(OH)₃(H₂O)]⁻ + H⁺.", "ωB97M-V": 5.5, "PBE0-D3(BJ)": 5.3, "r²SCAN-D4": 4.1, "CCSD(T)": 6.1}, {"member": "n = 2", "note": "[Hf(C₆H₄O₂)₂(H₂O)₃] ⇌ [Hf(C₆H₄O₂)₂(OH)(H₂O)₂]⁻ + H⁺.", "ωB97M-V": 4.9, "PBE0-D3(BJ)": 4.9, "r²SCAN-D4": 3.9}], "agreement": {"margin": 0.5, "all methods": {"on_each_member's_sign": {"agree": 2, "disagree": 0}, "on_each_pair's_order": {"agree": 0, "disagree": 0, "too_close_to_tell": 1}}, "PBE0-D3(BJ) against ωB97M-V": {"on_each_member's_sign": {"agree": 2, "disagree": 0}, "on_each_pair's_order": {"agree": 0, "disagree": 0, "too_close_to_tell": 1}, "mean_difference": -0.1, "mean_absolute_difference_as_percent_of_the_mean_size": 1.9, "mean_absolute_difference_in_changes_between_members_as_percent_of_their_mean_size": 33.3}, "r²SCAN-D4 against ωB97M-V": {"on_each_member's_sign": {"agree": 2, "disagree": 0}, "on_each_pair's_order": {"agree": 0, "disagree": 0, "too_close_to_tell": 1}, "mean_difference": -1.2, "mean_absolute_difference_as_percent_of_the_mean_size": 23.1, "mean_absolute_difference_in_changes_between_members_as_percent_of_their_mean_size": 66.7}}}, {"quantity": "pKa, with no outer waters", "methods_and_checks": ["Single points in def2-TZVPD and SMD water, with any CCSD(T) in a local approximation (DLPNO) and near its basis limit, on B3LYP-D4's structures and vibrations of the lowest forms that a learned potential proposed, at 25 °C. Each species' form was chosen by ωB97M-V, allowing for outer waters, and so needn't be its lowest without them, or in another method. Against 184 pKa values of complexes and oxoacids that were measured, or follow from measured constants, ωB97M-V's values with no outer waters were 3.7 powers of ten off on average (61% of their mean size), with a mean error of −1.6. The other methods' average misses were: PBE0-D3(BJ) 3.7, r²SCAN-D4 3.6, LC-ωPBE-D3(BJ) 3.8, CCSD(T) 4.3 (on 98). Between like-charged cases that differ only in the ion or the ligand, the 1583 changes were off by 91% of their measured mean size, and 87% of the 1256 of a power of ten or more had the right sign. Within one oxidation state, the 564 changes were off by 118% of their measured mean size, and 85% of the 363 of a power of ten or more had the right sign. The check of ωB97M-V, whose marks were 2 powers of ten, 50% and 85%, was missed. "], "members": [{"member": "n = 1", "note": "[Hf(C₆H₄O₂)(OH)₂(H₂O)₂] ⇌ [Hf(C₆H₄O₂)(OH)₃(H₂O)]⁻ + H⁺.", "ωB97M-V": 3.8, "PBE0-D3(BJ)": 6.4, "r²SCAN-D4": 5.1, "LC-ωPBE-D3(BJ)": 6.5, "CCSD(T)": 6.0}, {"member": "n = 2", "note": "[Hf(C₆H₄O₂)₂(H₂O)₃] ⇌ [Hf(C₆H₄O₂)₂(OH)(H₂O)₂]⁻ + H⁺.", "ωB97M-V": 2.0, "PBE0-D3(BJ)": 4.5, "r²SCAN-D4": 3.2, "LC-ωPBE-D3(BJ)": 4.7}], "agreement": {"margin": 0.5, "all methods": {"on_each_member's_sign": {"agree": 2, "disagree": 0}, "on_each_pair's_order": {"agree": 1, "disagree": 0}}, "PBE0-D3(BJ) against ωB97M-V": {"on_each_member's_sign": {"agree": 2, "disagree": 0}, "on_each_pair's_order": {"agree": 1, "disagree": 0}, "mean_difference": 2.55, "mean_absolute_difference_as_percent_of_the_mean_size": 87.9, "mean_absolute_difference_in_changes_between_members_as_percent_of_their_mean_size": 5.6}, "r²SCAN-D4 against ωB97M-V": {"on_each_member's_sign": {"agree": 2, "disagree": 0}, "on_each_pair's_order": {"agree": 1, "disagree": 0}, "mean_difference": 1.25, "mean_absolute_difference_as_percent_of_the_mean_size": 43.1, "mean_absolute_difference_in_changes_between_members_as_percent_of_their_mean_size": 5.6}, "LC-ωPBE-D3(BJ) against ωB97M-V": {"on_each_member's_sign": {"agree": 2, "disagree": 0}, "on_each_pair's_order": {"agree": 1, "disagree": 0}, "mean_difference": 2.7, "mean_absolute_difference_as_percent_of_the_mean_size": 93.1, "mean_absolute_difference_in_changes_between_members_as_percent_of_their_mean_size": 0.0}}}]}